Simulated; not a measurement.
{"formula": "MgHgO2", "space_group": "C2/c", "property": "electronic permittivity and Born charges", "method": {"name": "HSE06 perturbation theory, with the ions held, on the structure from r²SCAN", "program": "dft", "known_error": "In our tests of HSE06 on 19 crystals without moments, the electronic permittivity was typically 2% from the measured one, and at worst 35% too low."}, "notes": ["Those differ slightly, which adds to the error of any difference between the runs, and can by itself fail a check.", "The indices and the reflectance, at normal incidence, hold well below the gap and above the vibrations, and the polarisability is by Clausius and Mossotti's relation. A single permittivity is a mean over directions, and the single index and the reflectance follow from the mean electronic permittivity. The principal indices are listed lowest first, and the birefringence is their spread.", "Tensors have x along a and y in the plane of a and b, and a Born tensor is that of the atom at its site's listed position, with a row for each direction of the field.", "The structure's stability wasn't tested in HSE06.", "The values leave out spin–orbit coupling.", "The remaining notes are on the crystal's structure and ground state.", "The gap in r²SCAN is typically 20 to 30% too narrow, by our tests."], "caution": "Some of these results are doubtful; see the notes after them.", "structure": {"cell": {"a": 12.471, "b": 3.141, "c": 5.713, "beta": 111.36}, "sites": [["Mg", "4c", 0.25, 0.25, 0], ["Hg", "4a", 0, 0, 0], ["O", "8f", 0.1598, 0.2361, 0.5985]], "relaxed_in": "r²SCAN", "starting_structure": "a calculated one from the Alexandria database"}, "values": {"electronic_permittivity": 4.53, "refractive_index": 2.13, "principal_refractive_indices": [1.983, 2.141, 2.253], "birefringence": 0.27, "reflectance_below_the_gap": 0.13, "electronic_polarisability_Å3_per_formula_unit": 6.72, "electronic_permittivity_tensor": [[5.02, 0, 0.15], [0, 3.93, 0], [0.15, 0, 4.64]], "born_charges_e": [{"site": "Mg", "mean": 2.39, "tensor": [[2.79, -0.08, 0.16], [-0.15, 2.13, 0.27], [0.18, 0.01, 2.24]]}, {"site": "Hg", "mean": 1.52, "tensor": [[2.05, -0.44, 0.3], [-0.32, 1.44, -0.03], [0.35, -0.05, 1.09]]}, {"site": "O", "mean": -1.96, "tensor": [[-2.42, -0.22, -0.23], [-0.22, -1.78, 0], [-0.27, -0.04, -1.66]]}]}, "ground_state": {"method": "r²SCAN", "program": "dft", "energy_above_hull_meV_per_atom": 48, "magnetic_order": "none"}, "notes_on_the_results": {"notes": ["The field's k-mesh was a little too coarse. So HSE06's response is corrected by two thirds of the change that r²SCAN shows from that mesh to a converged one, since HSE06's electronic permittivity changed by about that share in our tests. Uncorrected, the mean electronic permittivity is 4.47.", "The remaining notes are on the crystal's structure and ground state.", "The crystal lies 48 meV per atom above another structure of this formula, one built by analogy with a form of CaHgO₂, in space group R-3m."]}, "run_times": {"this_property": ["HSE06 single point (8 atoms, 48 k-points): 11 s on 16 vCPUs (AMD EPYC).", "HSE06 DFPT permittivity and Born charges with their ground state (8 atoms, 48 k-points): 5.5 min on 16 vCPUs (AMD EPYC).", "r²SCAN DFPT permittivity and Born charges with their ground state (8 atoms, 48 k-points): 58 s on 4 vCPUs (AMD EPYC).", "r²SCAN DFPT permittivity and Born charges with their ground state (8 atoms, 160 k-points, further k-points of its own for the field's response): 11 s on 16 vCPUs (AMD EPYC).", "Together these used 98 vCPU-minutes."]}}